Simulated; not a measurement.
{"series": "Loss of OMe from Zr(OMe)ₙCp₄₋ₙ as a radical, in the gas", "what_changes": "the number of OMe ligands, n", "about": "These values are gathered from the members' own records, and the series may have further members that aren't given here. A pair of members is compared in the methods that have both. The methods disagree on it if two put it in opposite orders, each by more than any stated margin, and it's otherwise too close to tell if one is within that margin. Signs are counted likewise. A percentage is null where the mean size is within the margin. Agreement between methods doesn't show that they're right.", "quantities": [{"quantity": "the reaction's enthalpy at 298 K, in kJ/mol", "methods_and_checks": ["Single points, in Gaussian bases, on PBE0-D3(BJ) structures, with shared vibrational and spin–orbit terms. CCSD(T) is in a triple-zeta basis, with MP2's correction to quadruple zeta. A member may never have been made. The check that follows covers only the members that are marked as within it. On 30 measured transition metals' bond enthalpies (nearly all to F, Cl or methyl, and none of them to Zr or Hf), ωB97M-V is off by a mean of 18 kJ/mol (4.8%), and passes the marks that were set beforehand."], "members": [{"member": "ZrCp2(OMe)2", "ωB97M-V": 386.3, "PBE0-D3(BJ)": 369.0, "r²SCAN-D4": 372.6, "ωB97M(2)": 393.3, "CCSD(T)": 395.2}, {"member": "ZrCp(OMe)3", "ωB97M-V": 439.5, "PBE0-D3(BJ)": 422.9, "r²SCAN-D4": 422.6, "ωB97M(2)": 444.8, "CCSD(T)": 447.9}, {"member": "Zr(OMe)4", "ωB97M-V": 464.6, "PBE0-D3(BJ)": 447.0, "r²SCAN-D4": 442.7, "ωB97M(2)": 467.3, "CCSD(T)": 472.2}], "agreement": {"margin": 4.0, "all methods": {"on_each_member's_sign": {"agree": 3, "disagree": 0}, "on_each_pair's_order": {"agree": 3, "disagree": 0}}, "PBE0-D3(BJ) against ωB97M-V": {"on_each_member's_sign": {"agree": 3, "disagree": 0}, "on_each_pair's_order": {"agree": 3, "disagree": 0}, "mean_difference": -17.2, "mean_absolute_difference_as_percent_of_the_mean_size": 4.0, "mean_absolute_difference_in_changes_between_members_as_percent_of_their_mean_size": 1.3}, "r²SCAN-D4 against ωB97M-V": {"on_each_member's_sign": {"agree": 3, "disagree": 0}, "on_each_pair's_order": {"agree": 3, "disagree": 0}, "mean_difference": -17.5, "mean_absolute_difference_as_percent_of_the_mean_size": 4.1, "mean_absolute_difference_in_changes_between_members_as_percent_of_their_mean_size": 10.5}, "ωB97M(2) against ωB97M-V": {"on_each_member's_sign": {"agree": 3, "disagree": 0}, "on_each_pair's_order": {"agree": 3, "disagree": 0}, "mean_difference": 5.0, "mean_absolute_difference_as_percent_of_the_mean_size": 1.2, "mean_absolute_difference_in_changes_between_members_as_percent_of_their_mean_size": 5.5}, "CCSD(T) against ωB97M-V": {"on_each_member's_sign": {"agree": 3, "disagree": 0}, "on_each_pair's_order": {"agree": 3, "disagree": 0}, "mean_difference": 8.3, "mean_absolute_difference_as_percent_of_the_mean_size": 1.9, "mean_absolute_difference_in_changes_between_members_as_percent_of_their_mean_size": 1.7}}}, {"quantity": "the length of the bond that breaks, in Å", "methods_and_checks": ["Relaxed in PBE0-D3(BJ), in the DFT code. On 33 measured gas-phase bond lengths, PBE0-D3(BJ) is off by a mean of 0.009 Å (0.5%), and passes the marks that were set beforehand."], "members": [{"member": "ZrCp2(OMe)2", "PBE0-D3(BJ)": 1.948}, {"member": "ZrCp(OMe)3", "PBE0-D3(BJ)": 1.936}, {"member": "Zr(OMe)4", "PBE0-D3(BJ)": 1.926}]}]}